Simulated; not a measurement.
{"material": "amorphous SiO₂/largely crystalline HfO₂ with an oxide layer of 75% Ti and 25% Li", "family": "dipole layers between amorphous silica and largely crystalline hafnia", "design": {"dopant": "Li", "codopant": "Ti", "share": 75}, "added_cations_1e14_per_cm2": {"Li": 1.81, "Ti": 5.44}, "method": "Learned potentials made this structure. NEP89 quenched the two films, and PET-MAD relaxed them, and then, with every mass set to 25 u, melted the middle of the stack at 5000 K, held it at 3200 K for 4.5 ps, cooled it to 1400 K in 9 ps and then to 100 K, and relaxed it. r²SCAN at 500 eV (PAW, Γ point, dipole correction) then relaxed it for up to 12 steps, towards 0.12 eV/Å. Atoms tagged 0 stayed where the potentials put them, and those tagged 2 moved as one body. The undoped stacks' and crystalline oxides' values were calculated beforehand in the DFT code, with the same PAW files. A threshold shift is the vacuum step of a blank, which is the same stack with a layer of HfO₂, less this stack's.", "check_against_measurements": "This method missed its check: for six elements, differences between mean shifts were 0.32 V off, where 0.25 was allowed and predicting no change gives 0.44. That supports a large change's direction, and not its size. The other quantities are unchecked. No measured shift was compared for Li. Measured with Ti alone, in other stacks: about +0.25 V for 1 nm of its oxide (Maeng et al., Applied Physics Letters 96, 082905, 2010).", "limits": "There is no silicon channel, gate metal or fixed charge, and the layer was put at the interface by hand. The potentials have no explicit long-range electrostatics. PET-MAD's energies favour large dipoles more than r²SCAN's do, so it probably exaggerates differences between layers. The slab's free faces can set its gap. The melt's height is fixed by an assumed volume for each oxide, which the added thickness mostly repeats.", "note": "This is one small glass. Its step scatters from glass to glass by 0.6 to 1.2 V, depending on the layer, so only the mean of many is a prediction. A state's shares are as the DFT code divides it among the atoms, and another division would give other shares.", "zero_of_the_shifts": "The blank only adds HfO₂ to HfO₂, which should shift nothing, yet its vacuum step lies 0.26 ± 0.05 V from that of the stack with no layer, for an unknown cause. So the zero of these shifts is unsure by about that much, and those from the blank were mostly more negative than the measured ones.", "threshold_shift_of_all_cells_V": {"mean": -0.454, "standard_error": 0.077, "cells": 128, "mean_from_the_stack_with_no_layer": -0.189}, "r2SCAN": {"vacuum_step_hafnia_less_silica_eV": -0.8, "slab_gap_eV": 3.707, "highest_filled_state_shares": {"O": 0.96, "Si": 0.01, "Hf": 0.02, "Ti": 0.01, "Li": 0.0}, "lowest_empty_state_shares": {"O": 0.19, "Si": 0.01, "Hf": 0.01, "Ti": 0.79, "Li": 0.0}, "threshold_shift_V": -0.977, "largest_force_left_eV_per_angstrom": 0.067, "dopants": {"Li": {"effective_coordination_number": 3.06, "oxygen_bond_angstrom": 2.003, "share_of_its_oxygens_on_Si": 0.57, "share_of_its_oxygens_on_Hf": 0.43}, "Ti": {"effective_coordination_number": 4.33, "oxygen_bond_angstrom": 1.868, "share_of_its_oxygens_on_Si": 0.46, "share_of_its_oxygens_on_Hf": 0.62}}, "Si_O_Si_bridges": 40, "oxygens_on_one_Si": 16, "O_O_bonds": 0}, "structure_from_the_learned_potentials": {"cell_angstrom": [10.5, 10.5, 29.0], "elements": "O O Si O Si Si Si O O O O Si O O O O O O O Si O Si O Si O Si Si O O Si O Si O O O O O Si O O Si O Si Si O O Si O O O O Si Si O O O Si O Si O O O O O O O O Si O Si Si O O O O O Hf O O Hf Hf Hf O O Hf O O O O O Hf O O Hf Hf Hf Hf O O O O O Hf O Hf O O O Hf O O O O O O O Hf Hf Hf Hf Hf O Hf Hf O O O O O O Hf O O Hf O O O Hf O O Hf O O O O Ti O O O O Ti Li O Ti Li O O O Ti O O O Ti Ti O", "tags": "101011100100100101101010100100100100001110111010000001001110011101100010112121111111211222211212121111211221211222221111112121111111211112211111111111111111111111111", "positions_angstrom": [[3.381, 1.268, 9.931], [4.858, 1.587, 7.616], [5.02, 6.942, 9.505], [4.294, 5.002, 6.694], [0.187, 3.391, 11.54], [3.178, 2.1, 11.341], [10.406, 9.609, 13.719], [9.667, 4.363, 6.098], [8.791, 8.791, 8.242], [3.363, 0.902, 12.392], [9.619, 6.216, 7.762], [8.195, 3.984, 6.719], [4.152, 6.368, 10.748], [8.882, 0.385, 5.147], [7.023, 5.058, 6.363], [10.035, 2.988, 12.927], [2.601, 3.229, 5.882], [4.348, 3.205, 11.425], [9.707, 2.973, 10.265], [2.325, 1.642, 5.983], [9.766, 6.924, 12.585], [7.65, 1.052, 5.993], [8.524, 0.982, 11.991], [9.894, 7.629, 8.498], [5.757, 9.986, 12.017], [5.708, 5.776, 6.951], [1.197, 8.036, 6.222], [7.226, 6.75, 15.545], [0.794, 8.129, 7.82], [0.125, 5.529, 6.668], [5.945, 8.084, 10.14], [8.999, 10.402, 8.248], [2.305, 1.253, 7.586], [1.676, 7.2, 11.331], [0.942, 1.291, 5.241], [7.701, 0.554, 7.545], [5.988, 5.991, 8.538], [3.509, 1.893, 8.493], [4.659, 6.8, 15.704], [8.048, 9.15, 10.953], [3.196, 7.189, 11.831], [0.524, 9.231, 5.37], [6.601, 8.692, 11.491], [4.248, 10.047, 12.661], [1.381, 9.445, 14.297], [8.339, 3.732, 8.316], [6.015, 7.631, 16.168], [3.242, 3.494, 8.503], [4.696, 9.592, 7.059], [5.389, 7.23, 6.289], [7.774, 2.646, 5.94], [4.857, 0.524, 6.358], [4.173, 8.086, 6.967], [7.557, 4.623, 10.88], [3.883, 7.493, 8.46], [3.593, 0.827, 5.374], [8.157, 3.459, 9.896], [6.153, 4.801, 17.418], [0.203, 6.574, 11.338], [1.544, 5.079, 7.328], [6.196, 0.616, 5.46], [1.598, 2.58, 11.195], [5.565, 7.662, 17.791], [10.001, 7.252, 10.041], [0.556, 6.672, 5.602], [9.593, 0.3, 9.715], [0.435, 4.968, 11.328], [10.387, 0.167, 5.727], [2.803, 8.039, 6.106], [2.924, 4.26, 7.098], [9.143, 10.266, 11.218], [10.269, 0.291, 7.338], [2.781, 2.712, 21.181], [8.463, 1.16, 21.066], [6.12, 4.47, 22.029], [5.165, 2.604, 20.408], [1.846, 6.216, 23.006], [5.025, 6.224, 20.58], [4.318, 10.089, 14.256], [1.483, 6.735, 19.362], [8.447, 9.894, 15.833], [5.412, 0.695, 15.691], [3.612, 1.686, 15.67], [8.478, 7.953, 21.109], [9.531, 0.968, 22.784], [7.373, 2.839, 19.2], [8.879, 8.54, 17.224], [6.119, 0.97, 22.036], [8.317, 2.717, 23.13], [3.175, 7.968, 22.967], [7.008, 6.222, 21.411], [0.328, 0.607, 19.555], [7.88, 9.778, 19.475], [1.846, 9.714, 23.01], [4.115, 7.954, 21.176], [7.009, 2.719, 21.411], [8.656, 4.646, 18.854], [8.315, 6.212, 23.126], [9.902, 2.966, 18.572], [1.46, 9.828, 17.392], [7.209, 0.663, 14.678], [8.629, 2.932, 15.102], [9.533, 4.468, 22.771], [9.718, 0.433, 14.408], [7.164, 4.427, 15.513], [3.171, 0.966, 22.957], [0.094, 2.71, 22.068], [8.384, 5.233, 14.003], [7.009, 9.72, 21.414], [8.491, 4.421, 21.012], [2.546, 6.174, 21.035], [8.314, 9.714, 23.137], [0.093, 6.215, 22.07], [0.093, 9.714, 22.079], [6.118, 7.97, 22.038], [0.806, 4.463, 23.844], [4.145, 4.366, 21.068], [3.987, 0.984, 21.11], [2.317, 0.016, 15.716], [10.028, 2.822, 16.524], [5.606, 2.945, 18.135], [3.236, 8.198, 19.267], [9.531, 7.968, 22.78], [8.94, 7.932, 19.052], [3.173, 4.47, 22.956], [0.439, 8.425, 19.49], [3.649, 4.5, 16.186], [2.621, 9.734, 21.19], [5.69, 0.805, 17.829], [7.576, 6.343, 19.401], [4.281, 5.858, 17.621], [5.152, 9.668, 20.464], [0.806, 0.968, 23.853], [4.71, 9.581, 18.378], [1.169, 1.699, 15.98], [6.868, 7.596, 12.669], [5.68, 4.786, 14.034], [1.845, 2.715, 23.004], [0.804, 7.962, 23.851], [8.968, 0.925, 17.073], [9.016, 1.124, 19.08], [4.12, 4.257, 18.923], [10.127, 6.034, 19.02], [8.728, 4.572, 16.896], [9.262, 8.574, 14.392], [6.209, 3.44, 11.583], [10.394, 9.694, 12.087], [6.089, 2.665, 16.15], [2.342, 6.181, 17.774], [0.79, 4.147, 15.725], [2.415, 3.252, 15.479], [10.103, 4.446, 14.133], [2.877, 3.835, 13.886], [8.39, 1.789, 13.613], [0.54, 1.617, 9.445], [6.875, 2.695, 13.021], [6.942, 2.398, 10.216], [3.571, 8.755, 11.964], [4.059, 5.285, 14.405], [3.951, 9.745, 16.622], [3.349, 6.476, 13.244], [3.317, 0.494, 19.152], [1.646, 9.981, 19.15], [8.276, 6.954, 13.688], [6.446, 9.198, 15.938]]}, "structure_after_r2SCAN": {"cell_angstrom": [10.5, 10.5, 29.0], "elements": "O O Si O Si Si Si O O O O Si O O O O O O O Si O Si O Si O Si Si O O Si O Si O O O O O Si O O Si O Si Si O O Si O O O O Si Si O O O Si O Si O O O O O O O O Si O Si Si O O O O O Hf O O Hf Hf Hf O O Hf O O O O O Hf O O Hf Hf Hf Hf O O O O O Hf O Hf O O O Hf O O O O O O O Hf Hf Hf Hf Hf O Hf Hf O O O O O O Hf O O Hf O O O Hf O O Hf O O O O Ti O O O O Ti Li O Ti Li O O O Ti O O O Ti Ti O", "tags": "101011100100100101101010100100100100001110111010000001001110011101100010112121111111211222211212121111211221211222221111112121111111211112211111111111111111111111111", "positions_angstrom": [[3.39, 1.287, 9.941], [4.858, 1.587, 7.616], [5.033, 6.964, 9.518], [4.294, 5.002, 6.694], [0.242, 3.452, 11.564], [3.226, 2.118, 11.358], [10.474, 9.719, 13.781], [9.667, 4.363, 6.098], [8.791, 8.791, 8.242], [3.434, 0.932, 12.414], [9.619, 6.216, 7.762], [8.195, 3.984, 6.719], [4.164, 6.425, 10.778], [8.882, 0.385, 5.147], [7.023, 5.058, 6.363], [10.071, 3.07, 12.948], [2.601, 3.229, 5.882], [4.408, 3.215, 11.414], [9.78, 3.016, 10.271], [2.325, 1.642, 5.983], [9.796, 6.994, 12.601], [7.65, 1.052, 5.993], [8.566, 1.033, 12.059], [9.894, 7.629, 8.498], [5.806, 10.003, 12.062], [5.708, 5.776, 6.951], [1.197, 8.036, 6.222], [7.311, 6.866, 15.641], [0.794, 8.129, 7.82], [0.125, 5.529, 6.668], [5.984, 8.09, 10.168], [8.999, 10.402, 8.248], [2.305, 1.253, 7.586], [1.713, 7.261, 11.406], [0.942, 1.291, 5.241], [7.701, 0.554, 7.545], [5.988, 5.991, 8.538], [3.509, 1.893, 8.493], [4.736, 6.926, 15.823], [8.084, 9.182, 11.006], [3.24, 7.237, 11.895], [0.524, 9.231, 5.37], [6.639, 8.7, 11.532], [4.314, 10.088, 12.745], [1.447, 9.577, 14.375], [8.339, 3.732, 8.316], [6.107, 7.74, 16.279], [3.242, 3.494, 8.503], [4.696, 9.592, 7.059], [5.389, 7.23, 6.289], [7.774, 2.646, 5.94], [4.857, 0.524, 6.358], [4.173, 8.086, 6.967], [7.582, 4.613, 10.856], [3.883, 7.493, 8.46], [3.593, 0.827, 5.374], [8.223, 3.456, 9.897], [6.236, 4.902, 17.525], [0.241, 6.633, 11.364], [1.544, 5.079, 7.328], [6.196, 0.616, 5.46], [1.652, 2.628, 11.25], [5.681, 7.753, 17.905], [10.051, 7.275, 10.043], [0.556, 6.672, 5.602], [9.577, 0.317, 9.728], [0.48, 5.027, 11.336], [10.387, 0.167, 5.727], [2.803, 8.039, 6.106], [2.924, 4.26, 7.098], [9.163, 10.317, 11.264], [10.269, 0.291, 7.338], [2.941, 2.803, 21.329], [8.633, 1.254, 21.2], [6.289, 4.561, 22.172], [5.326, 2.701, 20.556], [2.014, 6.308, 23.149], [5.196, 6.32, 20.731], [4.408, 10.193, 14.342], [1.651, 6.854, 19.526], [8.544, 9.972, 15.941], [5.513, 0.82, 15.81], [3.713, 1.788, 15.763], [8.647, 8.039, 21.248], [9.7, 1.059, 22.927], [7.534, 2.935, 19.348], [8.958, 8.628, 17.349], [6.288, 1.061, 22.18], [8.486, 2.809, 23.274], [3.344, 8.059, 23.111], [7.177, 6.313, 21.554], [0.467, 0.714, 19.696], [8.039, 9.863, 19.625], [2.015, 9.805, 23.153], [4.282, 8.055, 21.321], [7.178, 2.81, 21.555], [8.876, 4.73, 19.012], [8.484, 6.303, 23.27], [10.07, 3.037, 18.671], [1.603, 9.955, 17.515], [7.3, 0.762, 14.778], [8.715, 3.024, 15.172], [9.701, 4.559, 22.914], [9.79, 0.545, 14.474], [7.27, 4.524, 15.654], [3.34, 1.057, 23.1], [0.263, 2.801, 22.211], [8.488, 5.332, 14.123], [7.178, 9.811, 21.558], [8.669, 4.503, 21.155], [2.717, 6.266, 21.189], [8.483, 9.805, 23.28], [0.262, 6.306, 22.214], [0.262, 9.805, 22.222], [6.287, 8.061, 22.181], [0.975, 4.554, 23.987], [4.309, 4.466, 21.218], [4.152, 1.076, 21.256], [2.428, 0.118, 15.807], [10.118, 2.895, 16.608], [5.758, 3.047, 18.293], [3.389, 8.3, 19.406], [9.7, 8.059, 22.923], [9.091, 8.024, 19.182], [3.342, 4.561, 23.099], [0.579, 8.536, 19.602], [3.712, 4.615, 16.311], [2.792, 9.818, 21.343], [5.812, 0.924, 17.961], [7.747, 6.414, 19.543], [4.4, 5.946, 17.752], [5.321, 9.763, 20.597], [0.974, 1.059, 23.996], [4.853, 9.688, 18.501], [1.269, 1.778, 16.074], [6.908, 7.623, 12.724], [5.76, 4.878, 14.242], [2.014, 2.806, 23.147], [0.973, 8.053, 23.994], [9.077, 0.997, 17.188], [9.159, 1.226, 19.2], [4.265, 4.349, 19.072], [10.305, 6.132, 19.167], [8.819, 4.623, 17.051], [9.344, 8.671, 14.463], [6.278, 3.396, 11.556], [10.433, 9.778, 12.142], [6.212, 2.764, 16.291], [2.463, 6.253, 17.945], [0.857, 4.216, 15.777], [2.509, 3.348, 15.584], [10.191, 4.505, 14.197], [2.988, 3.923, 14.001], [8.449, 1.876, 13.685], [0.551, 1.626, 9.508], [6.92, 2.781, 13.062], [7.056, 2.348, 10.237], [3.611, 8.799, 12.066], [4.145, 5.404, 14.543], [4.074, 9.883, 16.754], [3.427, 6.522, 13.303], [3.461, 0.586, 19.302], [1.784, 10.093, 19.272], [8.349, 7.035, 13.762], [6.544, 9.31, 16.068]]}, "run_times": ["melt and quench of 2 cells with the learned potential PET-MAD, 64 runs (165 atoms): 2,270 to 5,485 s each on 4 vCPUs (AMD EPYC, Intel Xeon).", "r²SCAN relaxation, 128 runs (165 atoms): 124 to 843 s each on 16 vCPUs (AMD EPYC, Intel Xeon).", "HSE06 single point, 4 runs (165 atoms): 485 to 1,230 s each on 16 vCPUs (AMD EPYC, Intel Xeon)."]}